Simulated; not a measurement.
{"film": "amorphous In–Ga–Zn oxide (In:Ga:Zn = 1:3:2)", "defect": "an oxygen vacancy", "method": "Plane-wave PAW DFT in VASP 6.6.1, with the potentials In_d, Ga_d_GW, Zn, O and H, at 450 eV, in a periodic amorphous cell of about 72 metal atoms, made self-consistent at the one k-point (¼, ¼, ¼). Each run begins with a rough one in PBEsol, which in a charged cell gives a BRMIX warning, as it starts from neutral atoms. Every run is a single point at a structure that r²SCAN relaxed in our DFT code, in a cell that a learned potential had quenched. A defect's structure is a minimum from a search about one site. It needn't be the lowest there, nor its charge the stable one. The cell has one defect for about 100 O, and a uniform background cancels any charge. Its O are matched to the perfect film's by the least movement, which also names any vacant site, and a distance from the defect is from the nearest of that site and its H. The O K edge is the absorption of X-rays by one O's 1s electron, in the dipole approximation, as the mean of three polarisations. The cell is made self-consistent, without spin, with a whole 1s electron or half of one taken from that O and from the cell, in the meta-GGA r²SCAN or LAK. With that density held, the empty levels are found at four special k-points. A line's energy is its level, plus the cost in total energy of the whole hole in the same functional, plus one constant for each method, which puts crystalline ZnO's highest peak at 537.6 eV, the median of seven published spectra, which span 1.1 eV. Lines are Gaussians, 1 eV wide at half height, and there are no vibrations or excitations of a second electron. Everything is for 528 to 548 eV. The edge is where the cross-section first reaches 0.25 Mb, the mean energy is weighted by it, and a peak is a maximum that stands out by 3% of the highest. An initial-state shift is the depth of r²SCAN's 1s level with no hole, less the mean in the perfect cell. For that, the levels of the half of the atoms that lie furthest from the defect are aligned with the perfect cell's. The O is the hydroxyl's, or at a vacancy the one within 4 Å whose level the vacancy changes most, up or down. It's compared with the O at the same site of the perfect film. A film's spectrum would be the mean over all its O. The initial-state shifts aren't corrected for the charged defect's periodic images or background. In, Ga and Zn count as bonded to O within 2.65, 2.35 and 2.5 Å, and to H within 2.45, 2.2 and 2.25, and H to O within 1.3.", "film's_making": "The film is modelled by 8 cubic, periodic and stoichiometric cells of 168 atoms, with no surface and no hydrogen of their own. A learned potential cooled each from a melt, at 10 K/ps from 1,900 to 700 K, at no pressure. r²SCAN relaxed the cells to zero pressure, though a cube keeps a shear stress of about 1 GPa, and aged them: it put a vacancy (neutral, and +2) or a proton at each O, or a hydride beside each metal atom, relaxed, undid that and relaxed again, and kept any form that was over 0.04 eV lower with no O–O or metal–metal bond. A wider search can still find lower ones. A sputtered or ALD film isn't made so, and its structure may differ.", "known_errors": "At three sites in r²SCAN with a whole hole, a 3×3×3 mesh in place of the four k-points changed the cross-section by 1% on average, and moved the edge and peaks by at most 0.1 eV, though a faint peak can come or go. No larger cell was tried, and no second code has repeated a spectrum.", "lab_check": "Six measured peaks of crystalline β-Ga₂O₃, In₂O₃ and Mg(OH)₂ were compared with our nearest ones. On the scale that we had fixed beforehand, from the highest peaks of ZnO and MgO, r²SCAN's with a whole hole were 1.0 eV off on average, or 30% of the peaks' spacing, which misses our bar of 15%. That matched different peaks of MgO, so after seeing the spectra we set the scale here on ZnO alone. On it the miss is 0.5 eV (15%) with a whole hole in either functional, which is no fresh test. Half a hole does as well on the oxides, but gives no separate first peak in the hydroxide. The heights weren't checked, and we found no measured spectrum of a film like these or of a defect.", "series": "O K edges: oxygen vacancies in amorphous In–Ga–Zn oxide (In:Ga:Zn = 1:3:2)", "cell": {"name": "cell 8, site 142", "atoms_with_no_defect": "In12 Ga36 Zn24 O96", "side_Å": 12.84, "film's_density_g/cm³": 5.48}, "charge": "+2", "metals_about_the_vacant_site_in_the_perfect_film": "Ga3", "atoms_within_4_Å_of_the_defect_or_described_below,_by_their_numbers_in_this_cell,_xyz_in_Å": "the vacant site: 0.00 0.00 0.00; O 139: 0.76 -0.16 -1.39; O 96: -1.76 -0.24 -0.02; Ga 16: -0.63 -1.32 -1.15; Ga 41: 2.08 -0.09 -0.06; Ga 42: -1.63 0.89 1.45; O 90: -0.26 0.88 2.71; O 91: -1.30 2.51 0.57; O 76: 2.49 1.01 1.42; O 143: 2.53 -1.73 0.51; O 140: -0.35 -3.04 -0.68; O 119: -1.38 -1.70 2.35; Ga 14: -2.95 0.23 -1.35; Ga 24: -1.24 2.79 -1.25; O 123: -2.04 -1.15 -2.42; O 93: 3.14 1.04 -1.10; Ga 12: -0.19 -0.88 3.43; O 84: 0.33 2.84 -2.10; In 10: 1.87 1.31 -2.74; Zn 58: -0.99 -3.28 1.27; O 103: -2.64 1.86 -2.11; O 74: 1.60 -1.13 3.33", "about_this_form": ["The film doesn't go back once this defect is undone, so its changes include a lasting rearrangement."], "O": "atom 103", "is": "the most changed O within 4 Å", "neighbours_(and_how_many_O_each_metal_has)": "Ga at 1.83 Å (4 O), Ga at 1.89 Å (4 O), Zn at 2.18 Å (5 O), In at 2.50 Å (6 O)", "from_the_defect_Å": 3.86, "in_the_perfect_film": "Ga at 1.84 Å (4 O), Ga at 1.84 Å (4 O), Zn at 1.99 Å (4 O)", "moved_from_there_Å": 0.39, "initial-state_shift_in_r²SCAN_eV": 0.86, "of_which_the_change_from_the_perfect_film_eV": 0.72, "absorption_in_the_perfect_film": {"cross-section_in_Mb_at_every_0.5_eV_from_528_eV": {"r²SCAN, whole hole": "0.00 0.00 0.00 0.00 0.00 0.00 0.01 0.03 0.09 0.21 0.41 0.66 0.92 1.07 1.02 0.85 0.77 0.79 0.88 0.96 0.98 0.91 0.81 0.81 0.75 0.63 0.52 0.44 0.37 0.31 0.31 0.35 0.35 0.35 0.35 0.35 0.34 0.36 0.36 0.35 0.34", "r²SCAN, half a hole": "0.00 0.00 0.00 0.00 0.00 0.00 0.02 0.05 0.12 0.22 0.35 0.50 0.66 0.84 0.99 0.96 0.85 0.87 0.96 1.00 1.04 1.05 1.09 1.12 1.02 0.90 0.80 0.67 0.50 0.42 0.43 0.44 0.45 0.45 0.42 0.40 0.41 0.42 0.41 0.40 0.39", "LAK, whole hole": "0.00 0.00 0.00 0.00 0.00 0.00 0.01 0.03 0.10 0.23 0.43 0.68 0.93 1.05 0.94 0.78 0.75 0.82 0.89 0.94 0.94 0.85 0.77 0.77 0.72 0.60 0.49 0.41 0.36 0.31 0.31 0.34 0.34 0.35 0.36 0.35 0.35 0.36 0.36 0.34 0.33"}, "peaks_in_eV_(and_Mb)": {"r²SCAN, whole hole": "534.6 (1.08), 537.9 (0.99)", "r²SCAN, half a hole": "535.1 (1.00), 539.4 (1.12), 544.2 (0.46)", "LAK, whole hole": "534.5 (1.05), 537.7 (0.95), 546.6 (0.36)"}, "edge_eV": {"r²SCAN, whole hole": 532.61, "r²SCAN, half a hole": 532.64, "LAK, whole hole": 532.55}, "mean_energy_eV": {"r²SCAN, whole hole": 538.8, "r²SCAN, half a hole": 539.28, "LAK, whole hole": 538.78}}, "absorption_with_the_defect": {"cross-section_in_Mb_at_every_0.5_eV_from_528_eV": {"r²SCAN, whole hole": "0.00 0.00 0.00 0.00 0.00 0.00 0.00 0.02 0.07 0.23 0.61 0.91 1.05 1.18 1.11 0.92 0.81 0.79 0.87 0.92 0.83 0.70 0.60 0.57 0.64 0.69 0.67 0.58 0.47 0.38 0.32 0.27 0.25 0.24 0.24 0.26 0.26 0.25 0.27 0.30 0.30", "r²SCAN, half a hole": "0.00 0.00 0.00 0.00 0.00 0.00 0.01 0.03 0.10 0.26 0.49 0.73 0.94 1.04 1.11 1.07 0.90 0.87 1.01 1.12 1.08 0.93 0.77 0.75 0.81 0.90 0.93 0.82 0.66 0.54 0.42 0.36 0.33 0.30 0.31 0.31 0.29 0.30 0.33 0.33 0.31", "LAK, whole hole": "0.00 0.00 0.00 0.00 0.00 0.00 0.00 0.03 0.08 0.29 0.68 0.93 1.06 1.12 1.02 0.84 0.75 0.80 0.89 0.87 0.79 0.68 0.57 0.53 0.60 0.67 0.64 0.56 0.45 0.37 0.31 0.28 0.26 0.25 0.24 0.26 0.26 0.25 0.27 0.30 0.30"}, "peaks_in_eV_(and_Mb)": {"r²SCAN, whole hole": "534.6 (1.18), 537.4 (0.92), 540.6 (0.70)", "r²SCAN, half a hole": "535.1 (1.11), 537.6 (1.12), 540.9 (0.94)", "LAK, whole hole": "534.4 (1.12), 537.1 (0.89), 540.6 (0.67)"}, "edge_eV": {"r²SCAN, whole hole": 532.53, "r²SCAN, half a hole": 532.48, "LAK, whole hole": 532.44}, "mean_energy_eV": {"r²SCAN, whole hole": 538.34, "r²SCAN, half a hole": 538.75, "LAK, whole hole": 538.32}}, "change_from_the_perfect_film_eV": {"edge": {"r²SCAN, whole hole": -0.08, "r²SCAN, half a hole": -0.16, "LAK, whole hole": -0.11}, "mean energy": {"r²SCAN, whole hole": -0.45, "r²SCAN, half a hole": -0.52, "LAK, whole hole": -0.46}}, "run_times": ["r²SCAN ground state, with core levels and field gradients, in VASP, 2 runs (167 to 168 atoms): 898 to 928 s each on 16 vCPUs (AMD EPYC, Intel Xeon).", "r²SCAN single point with a core hole, and its absorption at that density, in VASP, 2 runs (167 to 168 atoms): 1,410 to 2,081 s each on 16 vCPUs (AMD EPYC, Intel Xeon).", "r²SCAN single point with half a core hole, and its absorption at that density, in VASP, 2 runs (167 to 168 atoms): 2,303 to 3,259 s each on 16 vCPUs (AMD EPYC).", "LAK single point with a core hole, and its absorption at that density, in VASP, 2 runs (167 to 168 atoms): 2,380 to 2,640 s each on 16 vCPUs (AMD EPYC, Intel Xeon).", "LAK ground state, with core levels and field gradients, in VASP, 2 runs (167 to 168 atoms): 727 to 925 s each on 16 vCPUs (Intel Xeon)."]}